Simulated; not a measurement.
{"formula": "BaAlSi4O3N5", "space_group": "Cmc2_1", "property": "lattice thermal conductivity", "of": {"temperature_K": 300}, "method": {"name": "the phonons' Boltzmann equation with three-phonon, four-phonon and isotope scattering, and wave-like tunnelling between branches, on forces from r²SCAN", "program": "The DFT code, phono3py 4.13 and FourPhonon 1.3, with our own scripts for the force constants", "known_error": "In our test of r²SCAN near 300 K on 44 crystals that are bonded in three dimensions, it lay typically 13% above single crystals' measured values and 50% above polycrystals', and one in ten was off by a factor of 2."}, "notes": ["The crystal is taken as perfectly ordered, and any mixing of its elements on one kind of site, as in a solid solution, would usually lower the conductivity, and greatly if their masses differ widely.", "The conductivity is a mean over directions, for the perfect lattice as it is at 0 K, whether or not that survives to this temperature.", "The force constants were fitted to the forces in 70 randomly displaced supercells, with Born charges found by perturbation theory with r²SCAN.", "The strongest bonds set the cubic forces' share, which says little of a loosely held atom.", "The carriers' medians are weighted by the heat that each mode carries, and that of the free path needn't be the product of the other two. These medians follow whichever modes still carry the heat, so more scattering can raise them.", "Branches are counted from the lowest at each wavevector.", "The phonons' mesh has 210 wavevectors, and a listed mode's share of the heat is that of all its equivalent wavevectors together. The modes nearest Γ also stand for the longer waves that the mesh misses, so their shares, and those of the lowest frequencies, depend on the mesh.", "Tunnelling between branches is in the conductivity, and is left out of the shares of the heat and of the medians.", "An element's sites are numbered in the order in which the structure lists them.", "Wavevectors q are in the reciprocal axes of the conventional cell.", "The remaining notes are on the crystal's structure and ground state.", "The gap in r²SCAN is typically 20 to 30% too narrow, by our tests."], "values": {"conductivity_W_per_m_K": 2.9, "conductivity_by_axis_W_per_m_K": {"a": 4.0, "b": 2.0, "c": 2.7}, "isotopically_pure_conductivity_W_per_m_K": 3.0, "conductivity_in_100_nm_grains_W_per_m_K": 2.8, "conductivity_by_axis_within_one_100_nm_grain_W_per_m_K": {"a": 3.8, "b": 1.8, "c": 2.6}, "frequency_below_which_heat_is_carried_in_100_nm_grains_cm-1": {"50%": 270, "90%": 589}, "percent_of_heat_by_the_lowest_three_branches_in_100_nm_grains": 9, "lattice_thermal_diffusivity_mm2_per_s": 1.5, "isochoric_heat_capacity_MJ_per_m3_K": 1.93, "heat_carriers": {"median_free_path_nm": 3.6, "median_speed_km_per_s": 2.4, "median_lifetime_ps": 1.6, "percent_of_heat_capacity_that_carries_half_the_heat": 9.3}, "frequency_below_which_heat_is_carried_cm-1": {"50%": 258, "90%": 583}, "percent_of_heat_by_frequency_cm-1": {"0 to 100": 22, "100 to 200": 15, "200 to 300": 21, "300 to 400": 13, "400 to 500": 15, "500 to 600": 6, "600 to 700": 6, "over 700": 3}, "percent_of_heat_by_branch": {"1": 3, "2": 4, "3": 5, "4": 3, "5": 3, "6": 2, "7 to 84": 79}, "modes_that_carry_the_most_heat": [{"branch": 3, "at": "q = (0, 1/3, 0)", "equivalent_wavevectors": 2, "frequency_cm-1": 39, "speed_km_per_s": 3.8, "lifetime_ps": 20, "percent_of_heat": 2.6}, {"branch": 3, "at": "q = (0, 1/3, 1/5)", "equivalent_wavevectors": 4, "frequency_cm-1": 44, "speed_km_per_s": 3.0, "lifetime_ps": 16, "percent_of_heat": 2.0}, {"branch": 4, "at": "q = (0, 1/3, 0)", "equivalent_wavevectors": 2, "frequency_cm-1": 56, "speed_km_per_s": 4.3, "lifetime_ps": 9.9, "percent_of_heat": 1.6}, {"branch": 2, "at": "q = (1/7, 0, 0)", "equivalent_wavevectors": 2, "frequency_cm-1": 41, "speed_km_per_s": 3.6, "lifetime_ps": 13, "percent_of_heat": 1.5}, {"branch": 1, "at": "q = (1/7, 0, 0)", "equivalent_wavevectors": 2, "frequency_cm-1": 29, "speed_km_per_s": 3.1, "lifetime_ps": 15, "percent_of_heat": 1.4}, {"branch": 5, "at": "q = (1/7, 0, 0)", "equivalent_wavevectors": 2, "frequency_cm-1": 65, "speed_km_per_s": 4.3, "lifetime_ps": 5.2, "percent_of_heat": 0.9}, {"branch": 12, "at": "q = (1/7, 1/3, 1/5)", "equivalent_wavevectors": 8, "frequency_cm-1": 153, "speed_km_per_s": 6.0, "lifetime_ps": 1.2, "percent_of_heat": 0.8}, {"branch": 2, "at": "q = (0, 0, 1/5)", "equivalent_wavevectors": 2, "frequency_cm-1": 35, "speed_km_per_s": 4.3, "lifetime_ps": 5.2, "percent_of_heat": 0.7}], "heat_capacity_weighted_anharmonic_linewidth_percent_of_frequency": 2.3, "cubic_forces_at_classical_thermal_displacements_percent_of_harmonic": 12, "four_phonon_percent_of_heat_carrying_phonons_scattering": 11, "tunnelling_percent_of_conductivity": 18}, "structure": {"cell": {"a": 5.631, "b": 13.701, "c": 9.377}, "sites": [["Ba", "4a", 0, 0.0274, 0], ["Al", "4a", 0, 0.4714, 0.2712], ["Si", "4a", 0, 0.2891, 0.0607], ["Si", "4a", 0, 0.2976, 0.5029], ["Si", "8b", 0.2488, 0.3279, 0.7826], ["O", "4a", 0, 0.4, 0.1165], ["O", "8b", 0.2471, 0.4468, 0.7622], ["N", "4a", 0, 0.1999, 0.3788], ["N", "4a", 0, 0.2908, 0.875], ["N", "4a", 0, 0.4076, 0.4349], ["N", "8b", 0.2484, 0.2235, 0.1139]], "relaxed_in": "r²SCAN", "starting_structure": "a calculated one from the Open Quantum Materials Database"}, "ground_state": {"method": "r²SCAN", "program": "dft", "energy_above_hull_meV_per_atom": 40, "magnetic_order": "none"}, "notes_on_the_results": {"notes": ["The conductivity would be 14% higher without four-phonon scattering, and 1% lower in the relaxation-time approximation.", "Our own correction for the longest sound waves, which phono3py's mesh samples poorly, gives 5% of the conductivity.", "The grains' walls are taken to scatter every phonon. The conductivity in grains includes 0.52 W/(m K) of tunnelling, which was calculated again with the walls' scattering added to the modes' widths. The values by axis within one grain include tunnelling.", "Tunnelling isn't calculated again for the mean values without four-phonon scattering and with one isotope of each element, but is held at 0.52 W/(m K).", "By the fitted force constants, the lowest optical mode at Γ is 42 cm⁻¹, moving the atoms mostly along a, with 85% of its kinetic energy on Ba; and the lowest mode of the waves that double the cell, at q = (1/2, 1/2, 0), is 38 cm⁻¹, with 69% of its kinetic energy on Ba and 16% on O (13% on O1). Under 40 cm⁻¹ the fit can be off by tens of cm⁻¹, and can hide a weak instability. A mode can be low because its atoms are heavy, so these shares needn't show which atom is held most loosely.", "A separate calculation of its harmonic spectrum, by frozen waves, found no imaginary mode at its own wavevectors."]}, "run_times": {"this_property": ["Drawing of randomly displaced supercells: 3 s on 4 vCPUs (AMD EPYC).", "r²SCAN single point, 74 runs: from 8 s (84 atoms, 3 k-points) to 28 s (140 atoms, 6 k-points) on 16 vCPUs (AMD EPYC), summing to 19 min.", "r²SCAN DFPT permittivity and Born charges with their ground state (28 atoms, 45 k-points, further k-points of its own for the field's response): 31 s on 16 vCPUs (AMD EPYC).", "phono3py and FourPhonon, phonon Boltzmann transport with three-phonon scattering and randomly sampled four-phonon processes, after a fit of force constants to given forces (28 atoms, 210 three-phonon q-points): 8.7 min on 16 vCPUs (AMD EPYC).", "Together these used 7.5 vCPU-hours."]}}